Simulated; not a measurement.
{"formula": "ScZr11", "space_group": "P6/mmm", "property": "orbital make-up of the electronic states", "method": {"name": "r²SCAN, with Löwdin's projections of the states", "program": "our DFT code", "known_error": "In our tests on 61 crystals, our DFT code and VASP agreed within 0.05 eV on a centre and 1 point on a share nine times in ten, but another choice of orbitals often changes a share by 10 to 60% of itself, and typically moves a centre by 0.1 eV, or by 0.3 for an early metal's d and 0.7 for a metal's p."}, "notes": ["Our DFT code projects the states on free atoms' orbitals, made orthogonal by Löwdin's method, and our own script averages over energy, so counts and shares are approximate.", "A shell's centre is the mean energy of the middle 80% of its filled states, over all its element's atoms, and its marks are the means around their 10% and 90% points. Its count includes its share of the bonds, so a formally empty shell has one too.", "Energies are from the Fermi level, and states are counted down to −17 eV. A shell may have gaps between its marks, so its centre is a mean and needn't be a level. Weight in a distant band can pull a mark far out, and the centre too.", "Densities of states are of both spins, and are converged to about 5%, except beside narrow peaks and in dips. Those at the Fermi level are averaged over about 0.1 eV, so beside a steep edge they take in its tail.", "The rest of the states lies in shells that aren't named, such as most elements' outer s, or in no orbital, as between the atoms. Most metals' empty p shells aren't projected on, so their neighbours' counts and shares take in part of that weight.", "The d shell of Sc is wide enough to take in part of the neighbours' states, so its weight in the filled states and at the Fermi level can be too high."], "structure": {"cell": {"a": 10.136, "c": 3.154}, "sites": [["Sc", "1a", 0, 0, 0], ["Zr", "2c", "1/3", "2/3", 0], ["Zr", "3f", 0.5, 0, 0], ["Zr", "6m", 0.1723, 0.3446, 0.5]], "relaxed_in": "r²SCAN", "starting_structure": "a calculated one from the Alexandria database"}, "values": {"filled_shells": {"Sc 3d": {"electrons_per_atom": 1.7, "centre_eV": -0.96, "lower_mark_eV": -2.4, "upper_mark_eV": -0.3}, "Zr 4d": {"electrons_per_atom": 3.1, "centre_eV": -1.43, "lower_mark_eV": -2.7, "upper_mark_eV": -0.3}}, "states_at_the_fermi_level_per_eV_per_atom": 0.87, "mean_states_per_eV_per_atom_in_ranges_from_the_fermi_level": {"−1.5 to 0 eV": 1.18, "−0.3 to 0 eV": 0.96, "0 to 0.3 eV": 1.09, "0 to 1.5 eV": 1.36}, "shares_at_the_fermi_level_percent": {"Zr 4d": 83, "Sc 3d": 5, "the rest": 12}, "states_at_the_fermi_level_per_eV_per_atom_of_its_element": {"Sc 3d": 0.54, "Zr 4d": 0.78}}, "ground_state": {"method": "r²SCAN", "program": "our DFT code", "energy_above_hull_meV_per_atom": 60, "magnetic_order": "none"}, "notes_on_the_results": {"notes": ["Within 1.5 eV of the Fermi level the density of states, per eV and atom and averaged over about 0.1 eV, is highest (1.72) at +1.45 eV. Within 1.5 eV of the Fermi level it is lowest (0.80) at −0.10 eV."]}, "run_times": {"this_property": ["Our DFT code, r²SCAN single point with density of states (12 atoms, 176 k-points, 1,344-point k-mesh for the density of states): 19 s on 16 vCPUs (AMD EPYC)."]}}